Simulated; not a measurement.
{"formula": "Li2SrTa2O7", "space_group": "I4/mmm", "property": "Seebeck coefficient against doping and temperature", "of": {"carriers": "holes"}, "method": {"name": "Boltzmann equation at a constant relaxation time, on HSE06's bands with spin–orbit coupling, as our own script fitted them to its levels and r²SCAN's", "program": "The DFT code and BoltzTraP2 26.3.1", "known_error": "In our only tests with gaps over 1 eV in r²SCAN, on three oxides and TiCoSb, whose gaps reach 2.2 eV, it fell short of all 14 measured coefficients, typically by a third. Our checks add no k-points between the lines that a note describes, so a value can occasionally be off by several times what they show, above all where many bands cross near an edge, as in a supercell."}, "notes": ["Each mass is that of one parabolic band with as many holes and the same conductivity or Seebeck coefficient.", "The values without an axis are for grains of all orientations side by side.", "While one sign of carrier conducts, the coefficient depends on how the relaxation time changes with energy, and not on its length. The second set of values has scattering in proportion to the density of states, which in doped crystals missed measurements by more, nearly always falling short, and sometimes had the wrong sign.", "Doping only moves the Fermi level in the static crystal's bands, which is crude at 10²¹ per cm³. Phonon drag and polarons are left out, and whether the crystal can be so doped or so heated isn't calculated.", "The remaining notes are on the crystal's structure and ground state.", "The gap in r²SCAN is typically 20 to 30% too narrow, by our tests."], "caution": "Some of these results are doubtful; see the notes after them.", "values": {"net_doping_per_cm3": [1e+18, 1e+19, 1e+20, 1e+21], "seebeck_coefficient_microvolt_per_K": {"300 K": [645, 448, 259, 128], "600 K": [777, 578, 383, 203], "900 K": [834, 635, 438, 246]}, "seebeck_coefficient_with_scattering_by_density_of_states_microvolt_per_K": {"300 K": [563, 365, 174, 54], "600 K": [695, 497, 304, 150], "900 K": [779, 581, 385, 209]}, "seebeck_coefficient_by_axis_microvolt_per_K": {"a": {"300 K": [658, 460, 272, 136], "600 K": [788, 590, 394, 212], "900 K": [842, 643, 446, 252]}, "c": {"300 K": [null, null, 213, 82], "600 K": [708, 510, 314, 136], "900 K": [768, 569, 372, 184]}}, "conductivity_over_relaxation_time_1e18_per_ohm_m_s": {"300 K": [0.012, 0.12, 1.2, 9.1], "600 K": [0.0094, 0.094, 0.93, 8.6], "900 K": [0.0086, 0.086, 0.85, 8.3]}, "conductivity_over_relaxation_time_by_axis_1e18_per_ohm_m_s": {"a": {"300 K": [0.014, 0.14, 1.4, 12], "600 K": [0.012, 0.12, 1.2, 11], "900 K": [0.011, 0.11, 1.1, 11]}, "c": {"300 K": [null, null, 0.77, 3.9], "600 K": [0.0042, 0.041, 0.4, 2.9], "900 K": [0.0027, 0.027, 0.27, 2.2]}}, "fermi_level_below_the_valence_band_top_eV": {"300 K": [-0.13, -0.07, -0.01, 0.08], "600 K": [-0.33, -0.21, -0.09, 0.05], "900 K": [-0.55, -0.37, -0.19, 0.0]}, "conductivity_mass_in_electron_masses": {"300 K": [2.3, 2.3, 2.4, 3.1], "600 K": [3.0, 3.0, 3.0, 3.3], "900 K": [3.3, 3.3, 3.3, 3.4]}, "seebeck_mass_in_electron_masses": {"300 K": [3.2, 3.2, 3.4, 4.9], "600 K": [4.5, 4.5, 4.5, 4.9], "900 K": [4.6, 4.7, 4.7, 4.7]}, "highest_power_factor_over_relaxation_time_1e10_W_per_m_K2_s": {"300 K": 15, "600 K": 35, "900 K": 50}, "doping_at_that_power_factor_per_cm3": {"300 K": 1e+21, "600 K": 1e+21, "900 K": 1e+21}, "seebeck_coefficient_at_that_power_factor_microvolt_per_K": {"300 K": 128, "600 K": 203, "900 K": 246}, "gap_of_these_bands_eV": 3.68}, "structure": {"cell": {"a": 3.948, "c": 18.17}, "sites": [["Li", "4d", 0, 0.5, 0.25], ["Sr", "2a", 0, 0, 0], ["Ta", "4e", 0, 0, 0.3846], ["O", "2b", 0, 0, 0.5], ["O", "4e", 0, 0, 0.2816], ["O", "8g", 0, 0.5, 0.1047]], "relaxed_in": "r²SCAN", "starting_structure": "a calculated one from the Materials Project"}, "ground_state": {"method": "r²SCAN", "program": "dft", "energy_above_hull_meV_per_atom": 0, "magnetic_order": "none"}, "notes_on_the_results": {"notes": ["The bands are r²SCAN's, corrected by a fit to HSE06's own levels at 54 k-points. Near the edges the fit misses a point that is left out of it by about 2 meV, on average.", "The bands have a gap of 3.68 eV, against a gap of 2.70 eV in r²SCAN with spin–orbit coupling.", "Within 0.3 eV of their top, the valence bands have maxima at the zone-boundary point k = (0.5, 0.5, 0) (2 valleys), at the zone-boundary point k = (0.5, 0.5, 0.5) (2 valleys, 0.07 eV lower) and at the zone-boundary point k = (0.5, 0.5, 0.5) (one valley, 0.25 eV lower). Here k is in the reciprocal axes of the conventional cell. Valleys with a barrier of under 15 meV between them count as one. Where two bands cross, the interpolation can make the crossing look like a valley.", "The sums count the calculated bands' states within 1.2 eV of the band edges, with BoltzTraP2's limit on the Fermi function's argument (fd._FD_XMAX) set to 60. For the second set, our script finds the mean squared velocity at each energy in bins of 0.005 meV, on up to eight randomly shifted k-meshes.", "BoltzTraP2 interpolated the bands from 585 k-points that symmetry leaves distinct, and misses further points near the edges by about 1 meV. The crystal's lattice planes lie up to 9.1 Å apart, so each k-point near a band edge was put on a line of 16 across the zone, at right angles to those planes. As a check, the sums were repeated with lines of half as many, and with a Fourier series that is smoother from one line to the next, each time with other random shifts. That changes the given tables of Seebeck coefficients and conductivities by 5% or less, with a coefficient's size taken as at least 86 μV/K and at most 500. Any that it changes by over 5%, or doesn't give, is null, as is an axis's coefficient wherever its conductivity is. So is any mass or power factor that rests on one, or itself changes by over 10%, or whose best doping isn't settled.", "The highest power factor is sought among the dopings of 10¹⁷ to 10²¹ per cm³ that give the coefficient the carriers' own sign, and leave the Fermi level within 0.5 eV of the gap. At 300, 600 and 900 K it is still rising at one of those limits."]}, "run_times": {"this_property": ["r²SCAN+SOC single point with band energies, 3 runs (12 atoms, 64 k-points): from 11 s (bands at 41 k-points) to 24 s (bands at 145 k-points) on 16 vCPUs (Intel Xeon), summing to 54 s.", "r²SCAN+SOC single point with band energies, 2 runs (12 atoms, 64 k-points): 14 s (bands at 6 k-points) and 15 s (bands at 4 k-points) on 4 vCPUs (Intel Xeon).", "Gaussian-process model of a hybrid's correction to the bands, 3 runs: 1 to 2 s each on 4 vCPUs (AMD EPYC), summing to 5 s.", "HSE06+SOC single point with band energies, 2 runs (12 atoms, 25 k-points, light settings): 37 s (bands at 28 k-points) and 51 s (bands at 20 k-points) on 16 vCPUs.", "r²SCAN+SOC single point with band energies, 3 runs (12 atoms, 64 k-points): from 14 s (bands at 137 k-points) to 17 s (bands at 138 k-points) on 16 vCPUs (Intel Xeon), summing to 46 s.", "BoltzTraP2, band interpolation and Boltzmann transport, 3 runs (12 atoms, 9 bands): from 21 s (323 irreducible k-points) to 26 s (585 irreducible k-points) on 4 vCPUs (AMD EPYC), summing to 72 s.", "BoltzTraP2, band interpolation and search for valleys (12 atoms, 9 bands, 179 irreducible k-points): 4 s on 4 vCPUs (AMD EPYC).", "Together these used 57 vCPU-minutes."]}}